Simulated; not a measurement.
{"formula": "K2Mo3As3", "space_group": "P-6m2", "property": "electric field gradients and quadrupole couplings", "method": {"name": "r²SCAN+rVV10", "program": "dft", "known_error": "In our tests on 74 crystals, 83 quadrupole couplings of various elements lay typically 10% from the measured ones, and within 25% four times in five, though small ones can be far off."}, "notes": ["The gradients are for atoms at rest. Vzz is the tensor's principal value of largest size. A coupling is the size of eQVzz/h, for the isotope's tabulated quadrupole moment Q (Stone, IAEA, INDC(NDS)-0833, 2021). A site's number counts its element's sites in the structure's order."], "values": {"sites": {"K1": {"Vzz_1e21_V_per_m2": -0.57, "asymmetry": 0.0, "isotope": "39K", "quadrupole_coupling_size_MHz": 0.832, "highest_NQR_line_MHz": 0.416}, "K2": {"Vzz_1e21_V_per_m2": -2.74, "asymmetry": 0.58, "isotope": "39K", "quadrupole_coupling_size_MHz": 3.99, "highest_NQR_line_MHz": 2.1}, "Mo1": {"Vzz_1e21_V_per_m2": -11.0, "asymmetry": 0.62, "isotope": "95Mo", "quadrupole_coupling_size_MHz": 5.84, "highest_NQR_line_MHz": 1.65}, "Mo2": {"Vzz_1e21_V_per_m2": -7.91, "asymmetry": 0.27, "isotope": "95Mo", "quadrupole_coupling_size_MHz": 4.21, "highest_NQR_line_MHz": 1.24}, "As1": {"Vzz_1e21_V_per_m2": 10.1, "asymmetry": 0.46, "Vzz_axis": "at right angles to c", "isotope": "75As", "quadrupole_coupling_size_MHz": 75.6, "highest_NQR_line_MHz": 39.1}, "As2": {"Vzz_1e21_V_per_m2": 11.1, "asymmetry": 0.26, "Vzz_axis": "at right angles to c", "isotope": "75As", "quadrupole_coupling_size_MHz": 83.1, "highest_NQR_line_MHz": 42.0}}}, "structure": {"cell": {"a": 10.086, "c": 4.424}, "sites": [["K", "1a", 0, 0, 0], ["K", "3k", 0.2054, 0.7946, 0.5], ["Mo", "3j", 0.7604, 0.2396, 0], ["Mo", "3k", 0.5777, 0.4223, 0.5], ["As", "3j", 0.4931, 0.5069, 0], ["As", "3k", 0.8416, 0.1584, 0.5]], "relaxed_in": "r²SCAN+rVV10", "starting_structure": "a calculated one from the Open Quantum Materials Database"}, "ground_state": {"method": "r²SCAN+rVV10", "program": "dft", "energy_above_hull_meV_per_atom": 0, "magnetic_order": "none"}, "notes_on_the_results": {"notes": ["By Löwdin's projections, As1's p orbital along the axis of Vzz holds 1.22 electrons, and the two across it 1.36 each on average; As2's p orbital along the axis of Vzz holds 1.22 electrons, and the two across it 1.37 each on average. These counts move charge from anions to cations, so they compare only between sites with like neighbours, and to about 0.03 electron. In our tests an imbalance of under 0.2 electron followed the gradient poorly.", "At K1, K2, Mo1 and Mo2, a coarser mesh of k-points may change the gradient by up to a quarter, or by 0.04 × 10²¹ V/m² where it is small."]}, "run_times": {"this_property": ["r²SCAN+rVV10 single point with electric field gradients, 2 runs (16 atoms): 18 s (275 k-points) and 32 s (735 k-points) on 16 vCPUs (AMD EPYC).", "r²SCAN+rVV10 single point (16 atoms, 275 k-points): 30 s on 16 vCPUs (AMD EPYC).", "Together these used 21 vCPU-minutes."]}}